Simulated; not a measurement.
{"formula": "BiGa2S4", "space_group": "P4/nnc", "property": "point defect", "of": {"defect": "P on S's site"}, "method": {"name": "HSE06 supercell at one k-point, with the atoms held where r²SCAN left them after a search in PBEsol, and corrected for its size", "program": "VASP 6.6.1, with our DFT code for the band gap and the permittivities, and pydefect 0.10.1 for the correction", "known_error": "Only two deep acceptors' levels were checked, which were 0.06 and 0.13 eV deeper than measured; it binds localised holes less deeply than our study in r²SCAN, by up to 2 eV in the widest gaps."}, "notes": ["Charges from +1 to −1 were calculated, in a supercell of 56 atoms whose images lie 10.7 Å apart. There, at one mean-value k-point, away from Γ, VASP relaxed eight defect structures with PBEsol, and then, with r²SCAN, the best at each charge that the defect held. A relaxation stops, often at its first step in the second functional, once it is predicted to gain under 4 meV more in the first or 8 meV in the second, and that gain is counted. One that runs out of steps may have up to 50 meV left. The size correction (after Kumagai and Oba) uses a static permittivity of 9.1 to 17.3 by axis.", "Only the nearest neighbours are listed, so longer bonds may be left out.", "The remaining notes are on the crystal's structure and ground state.", "Without spin–orbit coupling, the gap in r²SCAN of a compound of Pb, Bi or Po can be far wider than the real one, as it is in PbTe and Bi₂Te₃.", "With spin–orbit coupling a gap in r²SCAN is usually too narrow, so it needn't be nearer the real one than the gap without."], "caution": "Some of these results are doubtful; see the notes after them.", "structure": {"origin_choice": 2, "cell": {"a": 7.594, "c": 12.113}, "sites": [["Bi", "4e", 0.25, 0.25, 0.1201], ["Ga", "4c", 0.25, 0.75, 0.75], ["Ga", "4d", 0.25, 0.75, 0], ["S", "16k", 0.0891, 0.5903, 0.6252]], "relaxed_in": "r²SCAN", "starting_structure": "a calculated one from the Materials Project"}, "values": {"host_band_gap_eV": 3.3, "stable_charges": [1, 0, -1], "transition_levels": [{"charges": "+1/0", "above_valence_band_eV": 0.69, "below_conduction_band_eV": 2.61}, {"charges": "0/-1", "above_valence_band_eV": 0.79, "below_conduction_band_eV": 2.51}]}, "ground_state": {"method": "r²SCAN", "program": "our DFT code", "energy_above_hull_meV_per_atom": 0, "magnetic_order": "none"}, "notes_on_the_results": {"notes": ["VASP then ran HSE06 on four of the defect's structures and on the perfect cell, with the atoms held. Those are the states that were stable in r²SCAN or might become so, and the hybrid hasn't tested any other charge. The valence-band top is the perfect cell's highest level, moved by r²SCAN's step from its k-point to the true top, and the gap of 3.3 eV is HSE06's by our DFT code. These values leave out spin–orbit coupling, which narrows the ground state's gap by 0.84 eV.", "As the Fermi level rises through the gap, the defect's charge goes from +1 to 0, then −1. (+1/0) lies 0.69 eV above the valence-band top and 2.61 eV below the conduction-band bottom. (0/−1) lies 0.79 eV above the valence-band top and 2.51 eV below the conduction-band bottom.", "Counting from the valence-band top, the study from r²SCAN's energies, in the same gap, has (+1/0) unsettled at 0.60 eV; (0/−1) at 0.91 eV. That study's energy at a charge of 0 isn't plain r²SCAN's, whose self-interaction tends to spread a carrier. The trapped hole's energy is taken from its orbital, as calculated in the same structure without that carrier.", "At a charge of −1, it has 2 Ga at 2.31 Å and 1 Bi at 2.70 Å, where S had 2 Ga at 2.29 Å and 1 Bi at 2.85 Å. At a charge of 0, with one unpaired electron and 79% of the atoms' spin on one P, one S and one Bi, it has 2 Ga at 2.34 Å and 1 Bi at 2.74 Å, where S had 2 Ga at 2.29 Å and 1 Bi at 2.85 Å. At a charge of +1, it has 2 Ga at 2.34 Å and 1 Bi at 2.64 Å, where S had 2 Ga at 2.29 Å, and lies 0.3 Å off the site, and 2 Bi atoms have moved 0.7 to 0.8 Å off their sites.", "With self-interaction taken out, the study in r²SCAN traps a hole 0.91 eV from the valence-band top, at a charge of 0. Methods can differ by half an eV or more on such a carrier, even on one structure.", "The charge 0 is stable by only 0.05 eV, which is within this method's error, so it may not be stable at all. In such a compound of Bi, HSE06's gap may be too wide as well as too narrow, and the levels' depths err with it."]}, "run_times": {"this_property": ["Our DFT code, r²SCAN single point (28 atoms, 18 k-points): 13 s on 4 vCPUs (Intel Xeon 6975P-C).", "Our DFT code, HSE06 single point with band energies (28 atoms, 18 k-points, bands at 4 k-points): 2.9 min on 32 vCPUs (AMD EPYC).", "Our DFT code, r²SCAN single point with band energies (28 atoms, 32 k-points, bands at 4 k-points): 20 s on 4 vCPUs (Intel Xeon 6975P-C).", "Our DFT code, r²SCAN DFPT Γ-point phonons, permittivity and Born charges with their ground state (28 atoms, 18 k-points, further k-points of its own for the field's response): 98 s on 16 vCPUs (AMD EPYC).", "pydefect, finite-size charge corrections, 36 runs: 2 to 4 s each on 4 vCPUs (AMD EPYC), summing to 1.8 min.", "Its runs, timed or not, include those on the perfect crystal, and the semilocal search for the defect's structures."]}}